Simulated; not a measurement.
{"formula": "Sc3Ni2PdGa3", "space_group": "P-62m", "property": "relaxed structure and formation energy", "method": {"name": "r²SCAN", "program": "dft", "known_error": "On alloys and other crystals with few anions or none in our tests, it missed measured formation enthalpies by 0.05 eV per atom and volumes by 1.5% on average. Its competing phases and elements may have used any of our builds. Put on one zero, their energies agreed within 0.13 meV per atom in nine of ten, but about one magnetic run in fifty ended in another state."}, "notes": ["A learned potential took the relaxation's first steps, and DFT finished it. No distortion of lower symmetry was looked for, except any that an order of spins or orbitals brings, so the crystal may be unstable against one.", "The hull is built from a list of measured and predicted phases of these elements, in the same method. Most of those were relaxed by a learned potential and then loosely by DFT, which in a few left the potential's cell as it was.", "In our tests the cohesive energies of 22 transition metals missed by 0.4 eV per atom on average, and a compound carries its elements' errors in proportion.", "The states at the Fermi level are averaged over about 0.1 eV.", "Our list of phases has no other structure of this formula, so none was compared."], "values": {"formation_energy_eV_per_atom": -0.732, "energy_above_hull_meV_per_atom": 18, "cohesive_energy_eV_per_atom": 4.51, "band_gap_eV": 0.0, "states_at_fermi_level_per_eV_per_atom": 0.6, "unenhanced_sommerfeld_coefficient_mJ_per_K2_per_mol_of_atoms": 1.41, "density_g_per_cm3": 6.54, "volume_Å3_per_atom": 16.01, "magnetic_order": "none", "dimensions_of_bonding": 3, "is_polar": false, "nearest_neighbours_Å": {"Ni–Ga": 2.55, "Pd–Ga": 2.59, "Sc–Ni": 2.72}, "neighbours": {"Sc": "4 Ni at 2.72 Å, 6 Ga (2 at 2.79 and 4 at 3.02 Å), 1 Pd at 2.83 Å and 2 Sc at 3.35 Å", "Ni": "3 Ga at 2.55 Å and 6 Sc at 2.72 Å", "Pd": "6 Ga at 2.59 Å and 3 Sc at 2.83 Å", "Ga": "2 Ni at 2.55 Å, 2 Pd at 2.59 Å and 6 Sc (2 at 2.79 and 4 at 3.02 Å)"}, "shortest_distances_of_other_pairs_Å": {"Ni–Ni": 3.35, "Pd–Pd": 3.35, "Ga–Ga": 3.35}, "lowest_mixture_of_other_formulas": [{"formula": "ScNiGa", "space_group": "Pnma", "share_of_atoms": 0.5, "formation_energy_eV_per_atom": -0.68, "structure_is_by_analogy": true}, {"formula": "Sc3NiPd2Ga3", "space_group": "P-62m", "share_of_atoms": 0.5, "formation_energy_eV_per_atom": -0.821, "structure_is_from": "OQMD"}], "energy_above_that_mixture_meV_per_atom": 18}, "structure": {"cell": {"a": 7.049, "c": 3.349}, "sites": [["Sc", "3f", 0.4019, 0, 0], ["Ni", "2d", "1/3", "2/3", 0.5], ["Pd", "1a", 0, 0, 0], ["Ga", "3g", 0.7188, 0, 0.5]], "relaxed_in": "r²SCAN", "before_relaxation": {"source": "a calculated one from the Open Quantum Materials Database", "space_group": "P-62m", "cell": {"a": 7.132, "c": 3.332}, "sites": [["Sc", "3f", 0.3993, 0, 0], ["Ni", "2d", "1/3", "2/3", 0.5], ["Pd", "1a", 0, 0, 0], ["Ga", "3g", 0.7165, 0, 0.5]]}}, "notes_on_the_results": {"notes": ["The formation energy is relative to hcp Sc (ferromagnetic in r²SCAN, unlike the real metal; the moments lower that metal by about 40 meV per Sc atom), ferromagnetic fcc Ni, fcc Pd (ferromagnetic in r²SCAN, unlike the real metal; the moments lower that metal by about 10 meV per Pd atom) and α-Ga.", "No lower state came from starting with parallel or opposed spins."]}, "run_times": {"relaxation_and_ground_state": ["The learned potential PET-OMat, first guess at the structure, which DFT may not use (9 atoms): 8 s on 4 vCPUs (AMD EPYC).", "r²SCAN single point, 11 runs: from 12 s (9 atoms, 275 k-points, light settings) to 47 s (18 atoms, 150 k-points, spin-polarised, light settings) on 4 vCPUs (AMD EPYC), summing to 4.2 min.", "r²SCAN single point, 3 runs (18 atoms, spin-polarised, light settings): from 30 s (216 k-points) to 37 s (198 k-points) on 16 vCPUs (AMD EPYC), summing to 98 s.", "r²SCAN relaxation (9 atoms, 297 k-points, 5 steps): 26 s on 4 vCPUs (AMD EPYC).", "r²SCAN relaxation (9 atoms, 735 k-points, 5 steps): 16 s on 16 vCPUs (AMD EPYC).", "r²SCAN single point with band energies (9 atoms, 432 k-points, bands at 162 k-points): 15 s on 16 vCPUs (AMD EPYC).", "Together these used 53 vCPU-minutes."]}}